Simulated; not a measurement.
{"formula": "MgS", "space_group": "Fm-3m", "property": "relaxed structure and ground state", "method": {"name": "r²SCAN-L", "program": "VASP 6.6.1", "in_general": "The crystal is relaxed with density functional theory in VASP, a plane-wave PAW code, using r²SCAN-L, a meta-GGA functional that takes the density's Laplacian in place of the orbitals' kinetic energy, with spin. DFT starts from a learned potential's guess (PET-MAD or PET-OMat) where that lies near the starting structure, and from the starting structure too where the guess goes far. A few collinear magnetic orders are tried wherever a moment survives, and the relaxation keeps the starting symmetry unless such an order lowers it. All this is at 0 K, for perfectly ordered crystals, without zero-point energy, spin–orbit coupling, a Hubbard U or long-range dispersion forces. VASP gives the energies, forces and stresses, and our own optimiser moves the atoms and the cell, with the stress corrected for the finite cutoff. With moments it converges badly in VASP at these settings. In our tests on 16 small magnets a tenth of its runs failed, and only four crystals had a result after four or more hours on 16 CPUs. Four elements that it doesn't take here converged in it to energies that seem too low by over 0.1 eV per atom, and a compound could do the same.", "caveats": ["In our tests this functional took one or more elements, which it isn't run on, to energies that seem too low by over 0.1 eV per atom. A compound could do the same."]}, "structure": {"cell": {"a": 5.172}, "sites": [["Mg", "4a", 0, 0, 0], ["S", "4b", 0.5, 0.5, 0.5]], "relaxed_in": "r²SCAN-L", "starting_structure": "a measured one from the Crystallography Open Database", "before_relaxation": {"space_group": "Fm-3m", "cell": {"a": 5.203}, "sites": [["Mg", "4a", 0, 0, 0], ["S", "4b", 0.5, 0.5, 0.5]]}}, "values": {"volume_Å3_per_atom": 17.29, "density_g_per_cm3": 2.71, "formation_energy_eV_per_atom": -1.609, "band_gap_eV": 3.29, "least_direct_gap_eV": 4.49, "magnetic_order": "none"}, "measured": ["Measured at an unlisted temperature: a = 5.203 Å (Wyckoff, Crystal Structures, volume 1, 1963; COD 9008672). The relaxed volume is 1.8% smaller."], "notes_on_the_results": {"notes": ["Relaxed MgS: space group Fm-3m, 2 atoms in the primitive cell, 17.29 Å³ per atom, 2.71 g/cm³", "Neighbours: Mg has 6 S at 2.59 Å [MgS₆ octahedron]. S has 6 Mg at 2.59 Å. The shortest Mg–Mg distance is 3.66 Å.", "Formation energy: −1.609 eV per atom, from hcp Mg (space group P6_3/mmc) and orthorhombic S₈ (space group Fddd).", "Magnetism: no moments survive from a start with parallel spins.", "Band gap (r²SCAN-L): 3.29 eV, indirect, from Γ to X. The least direct gap is 4.49 eV, at Γ."]}, "run_times": {"this_calculation": ["VASP, r²SCAN-L single point, 2 runs (2 atoms): 20 s (5×5×5 k-mesh, spin-polarised, light settings) and 29 s (8×8×8 k-mesh) on 4 vCPUs (AMD EPYC).", "The learned potential PET-OMat, finite-difference Hessian to precondition DFT's relaxation (2 atoms): 9 s on 4 vCPUs (AMD EPYC).", "VASP, r²SCAN-L relaxation (2 atoms, 5×5×5 k-mesh, 2 steps): 32 s on 4 vCPUs (AMD EPYC).", "VASP, r²SCAN-L single point with band energies (2 atoms, 7×7×7 k-mesh, bands at 125 k-points): 2.8 min on 4 vCPUs (AMD EPYC).", "Together these used 17 vCPU-minutes."]}}